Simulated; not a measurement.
{"film": "amorphous In–Ga–Zn oxide (In:Ga:Zn = 2:1:3)", "defect": "one H in an oxygen vacancy", "method": "Plane-wave PAW DFT in VASP 6.6.1, with the potentials In_d, Ga_d_GW, Zn, O and H, at 450 eV, in a periodic amorphous cell of about 72 metal atoms, made self-consistent at the one k-point (¼, ¼, ¼). Each run begins with a rough one in PBEsol, which in a charged cell gives a BRMIX warning, as it starts from neutral atoms. Every run is a single point at a structure that r²SCAN relaxed in our DFT code, in a cell that a learned potential had quenched. A defect's structure is a minimum from a search about one site. It needn't be the lowest there, nor its charge the stable one. The cell has one defect for about 100 O, and a uniform background cancels any charge. Its O are matched to the perfect film's by the least movement, which also names any vacant site, and a distance from the defect is from the nearest of that site and its H. r²SCAN and LAK are meta-GGAs, and HSE06 is a screened hybrid. A quadrupole coupling, as NMR sees it, is C_Q = eQV_zz/h, where V_zz is the largest principal value in size of the electric field gradient at the nucleus, with the atoms at rest and no spin. η is that tensor's asymmetry, from 0 to 1, and near 1 the sign of C_Q means little. Q is 2.85783 for ²H, −25.58 for ¹⁷O, 772 for ¹¹⁵In, 107 for ⁷¹Ga and 122 for ⁶⁷Zn, in mb (Pyykkö, Mol. Phys. 116, 1328, 2018), the last good to 8%. The cores are frozen, so their polarisation is left out. The atoms described are any H, any hydroxyl's O, the nearest metal to any H on metal and, where electrons are trapped, the nearby metal or pair of metals whose spheres gain most s electrons in r²SCAN. Beside an H, those must also match the metals that hold the electrons in our DFT code. If that leaves no O or no metal, the most changed one is added, which is that within 4 Å whose 1s level the defect moves most, up or down. In, Ga and Zn count as bonded to O within 2.65, 2.35 and 2.5 Å, and to H within 2.45, 2.2 and 2.25, and H to O within 1.3.", "film's_making": "The film is modelled by 7 cubic, periodic and stoichiometric cells of 162 atoms, with no surface and no hydrogen of their own. A learned potential cooled each from a melt, at 10 K/ps from 1,900 to 700 K, at no pressure. 3 more of this film's cells were dropped for beginning to crystallise. r²SCAN relaxed the cells to zero pressure, though a cube keeps a shear stress of about 1 GPa, and aged them: it put a vacancy (neutral, and +2) or a proton at each O, or a hydride beside each metal atom, relaxed, undid that and relaxed again, and kept any form that was over 0.04 eV lower with no O–O or metal–metal bond. A wider search can still find lower ones. A sputtered or ALD film isn't made so, and its structure may differ.", "known_errors": "Against PySCF's r²SCAN with all electrons in 11 small molecules, the gradients at In, Ga and Zn were on average 10 to 12% too small with the usual potentials, and 2 to 4% with semicore ones, which free the next s and p shells. With either they were about 4% too small at O, and 3% too large at H. In four cells of amorphous InGaZnO₄, semicore potentials raised In's by 10%, Ga's by 9% and Zn's by 4%. No value here is corrected for that. In five defects' cells with the usual potentials, a cutoff of 600 eV or four k-points moved an element's in r²SCAN by under 1% on average. No larger cell was tried, and no second code has repeated a film.", "lab_check": "Against seven measured couplings of Zn, Ga and O in crystalline oxides and hydroxides, r²SCAN's median miss was 20%, which misses our bar of 15%, LAK's 20% and HSE06's 18%. r²SCAN's were 20 to 26% too small at three Ga, 43% at the one Zn, and up to 17% too large at three O. With semicore potentials, which we tried afterwards, its median miss was 18%. We found none at In or H, or in a film.", "series": "Quadrupole couplings: single H atoms in oxygen vacancies in amorphous In–Ga–Zn oxide (In:Ga:Zn = 2:1:3)", "cell": {"name": "cell 3, site 151", "atoms_with_no_defect": "In24 Ga12 Zn36 O90", "side_Å": 12.69, "film's_density_g/cm³": 6.06}, "charge": "+1", "hydrogen_is": "H on metal", "metals_about_the_vacant_site_in_the_perfect_film": "In3", "atoms_within_4_Å_of_the_defect_or_described_below,_by_their_numbers_in_this_cell,_xyz_in_Å": "the vacant site: -0.42 -0.28 0.00; H 161: 0.00 0.00 0.00; In 12: -0.36 1.85 0.02; In 21: 1.38 -1.28 0.89; O 110: 0.23 -2.71 -0.26; In 16: -0.58 -1.86 -2.10; O 77: 1.75 0.50 1.95; Ga 28: -2.74 -0.18 1.35; O 86: -2.40 1.59 0.74; O 141: 0.03 1.80 -2.28; O 147: -2.21 -2.03 1.70; O 78: 1.35 -1.12 -2.59; O 115: -3.53 -0.45 -0.35; Ga 25: -1.36 -3.29 0.58; O 127: -1.62 0.22 2.98; Zn 56: 0.26 1.01 3.18; O 130: -0.31 2.57 2.12; O 148: -2.18 -2.96 -1.07; O 158: 1.46 3.10 -0.13; O 152: 0.73 -2.29 2.59; O 79: -1.82 -0.63 -3.18; Zn 52: -0.92 -1.69 3.21; In 1: 1.74 0.85 -3.02; Zn 48: -3.73 1.47 -0.74; O 120: 3.34 -1.84 0.41; O 76: 3.31 1.07 -1.70; Zn 60: -1.44 1.23 -3.51; O 90: -1.09 3.76 -0.79", "nuclei": [{"nucleus": "²H of atom 161", "is": "an H on metal", "neighbours_(and_how_many_O_each_metal_has)": "In at 1.89 Å (5 O), In at 2.08 Å (4 O); nearest O at 2.67 and 2.73 Å", "C_Q_MHz": {"r²SCAN": 0.047, "LAK": 0.049, "HSE06": 0.048}, "η": {"r²SCAN": 0.23, "LAK": 0.23, "HSE06": 0.23}}, {"nucleus": "¹⁷O of atom 110", "is": "the most changed O within 4 Å", "neighbours_(and_how_many_O_each_metal_has)": "Ga at 1.89 Å (4 O), In at 2.16 Å (4 O), In at 2.19 Å (5 O), In at 2.44 Å (5 O)", "from_the_defect_Å": 2.53, "in_the_perfect_film": "Ga at 1.87 Å (4 O), In at 2.22 Å (5 O), In at 2.22 Å (5 O), In at 2.23 Å (6 O)", "moved_from_there_Å": 0.22, "in_the_perfect_film_in_r²SCAN": {"C_Q_MHz": 3.53, "η": 0.46}, "C_Q_MHz": {"r²SCAN": 3.14, "LAK": 2.97, "HSE06": 3.21}, "η": {"r²SCAN": 0.58, "LAK": 0.62, "HSE06": 0.58}}, {"nucleus": "¹¹⁵In of atom 12", "is": "the nearest metal to an H on metal", "neighbours": "O at 2.18, 2.20, 2.21, 2.23 and 2.33 Å; H at 1.89 Å; nearest metal Zn at 2.99 Å", "from_the_defect_Å": 1.89, "in_the_perfect_film": "O at 2.10, 2.19, 2.21, 2.22, 2.25 and 2.37 Å; nearest metal Zn at 3.00 Å", "moved_from_there_Å": 0.04, "in_the_perfect_film_in_r²SCAN": {"C_Q_MHz": 190, "η": 0.93}, "C_Q_MHz": {"r²SCAN": 156, "LAK": 154, "HSE06": 161}, "η": {"r²SCAN": 0.61, "LAK": 0.62, "HSE06": 0.59}}], "other_atoms_within_4_Å": {"columns": "the atom (and its neighbours), its distance from the defect in Å, C_Q in MHz in the perfect film in r²SCAN, the same here in r²SCAN, LAK and HSE06, and η here in r²SCAN", "rows": ["In 21 (4 O and 1 H, was 5 O) 2.08 69 153 153 164 0.53", "In 16 (5 O, was 6 O) 2.63 196 267 265 282 0.45", "O 77 (In2Zn) 2.67 4.93 5.16 4.84 5.36 0.41", "Ga 28 (5 O) 2.69 22.1 17.8 17.8 18.5 0.34", "O 86 (In2GaZn) 2.83 1.09 -1.47 1.47 -1.52 0.96", "O 141 (In3Zn) 2.91 2.19 2.32 2.18 2.41 0.17", "O 147 (InGa2Zn) 3.03 -1.83 -2.05 -1.93 -2.19 0.46", "O 78 (In2Zn) 3.13 2.51 3.08 2.82 3.31 0.77", "O 115 (Ga2Zn) 3.13 5.02 4.76 4.41 4.95 0.29", "Ga 25 (4 O) 3.21 -21.9 -22.2 -22.2 -23.1 0.58", "O 127 (GaZn3) 3.25 1.39 1.37 1.29 1.40 0.92", "Zn 56 (4 O) 3.35 21.0 22.7 23.1 23.1 0.73", "O 130 (In2Zn2) 3.35 -1.73 -1.65 -1.53 -1.80 0.40", "O 148 (InGa2) 3.38 3.68 4.10 3.91 4.25 0.25", "O 158 (In2Zn2) 3.43 1.87 1.82 1.69 1.95 0.55", "O 152 (InZn2) 3.48 3.76 3.87 3.55 4.07 0.53", "O 79 (In2Zn) 3.49 4.95 5.24 4.77 5.54 0.76", "Zn 52 (4 O) 3.55 25.1 26.8 27.4 27.3 0.71", "In 1 (4 O) 3.59 -153 -131 -130 -141 0.50", "Zn 48 (4 O) 3.82 -17.4 -16.9 -17.1 -17.6 0.87", "O 120 (In2Zn) 3.83 4.80 4.60 4.22 4.89 0.65", "O 76 (InZn2) 3.87 3.55 3.78 3.51 3.98 0.80", "Zn 60 (4 O) 3.95 12.7 12.5 12.6 12.8 0.36", "O 90 (In2GaZn) 3.99 1.70 1.69 1.66 1.65 0.94"]}, "run_times": ["r²SCAN ground state, with core levels and field gradients, in VASP, 2 runs (162 atoms): 574 to 637 s each on 16 vCPUs (Intel Xeon).", "LAK ground state, with core levels and field gradients, in VASP (162 atoms): 655 s on 16 vCPUs (AMD EPYC).", "HSE06 ground state, with core levels and field gradients, in VASP (162 atoms): 3,016 s on 16 vCPUs (AMD EPYC)."]}